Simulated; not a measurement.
{"title": "Electromigration: the electrons' wind on Si as it jumps into a vacancy of W5Si3", "method": "Plane-wave PAW DFT, at 570 eV with a Fermi–Dirac smearing of 0.1 eV and no spin–orbit coupling, in a cell of 128 sites at the cold lattice. r²SCAN relaxed this named jump's ends, from shaken starts, and its path, by a nudged elastic band of five images that also tried three routes to the side, and searched its start and top for lower electronic states. Other routes through the crystal weren't searched here. On a spline through that band, and with no further relaxation, 15 images gave self-consistent Hamiltonians on 4×4×4 k-points, which the program projected on s, p and d orbitals on 2×2×2. The highest energy is that of a parabola through the top three. The wind is from our own script, and not from that program. It sets each Hamiltonian into the infinite crystal, solves for the scattered waves at the Fermi level (broadened by 0.06 eV) to all orders, fills them as a current would with one relaxation time for all, and sums their work on the atom and its yielding neighbours. Between images it interpolates the Hamiltonians by a cubic, and takes more points of that wherever the force peaks. PBEsol, RPBE and LAK take the same path, scaled to each one's own volume of the crystal, and start from the same spin state. This is a jump in the bulk, whereas atoms in a thin line mostly move along its boundaries and faces. LAK's energies aren't given.", "our tests": "From cells of 64 sites to ones of 108 or 125, r²SCAN's K changed by 1 to 11% for the own atoms of Al, Cu and Mo, by 9 µΩ·cm (over half of a value near zero) for Rh's, and by 40% for Ni in NiAl. From about 100 sites to twice as many, it changed by 7% for that jump and by 4% for one of Al in CuAl2. Twice as many images changed it by 2% or less for Mn in Cu and Nb in Al3Nb, by 3 and 12 µΩ·cm (17% and nearly all, of values near zero) for Ir in IrAl and Rh in RhSi, and by 6 to 48% for Co in Cu, Rh, Ir, W and Co2Si, whose electronic state seems to switch on the way. A band of 11 images changed it by at most 5% in five crooked jumps, and twice the broadening raised Mo's by 11%. On unrelaxed jumps in PBEsol, a rough second route through the program's own linear response gave the force at the top within about 15% in Cu and Al and 35% in Mo. The single relaxation time is untested, and matters most where electrons and holes nearly cancel.", "lab check": "This method missed its lab check. Against 14 firmly measured effective charges times resistivities, nearly all in noble or simple metals, the main method had the wrong sign in 1 (sodium, whose cold cell distorted), and erred by a factor of 1.7 on average, with a wrong sign counted as tenfold. Against 14 less certain ones it had the wrong sign in 4, and the factor was 3.3. In transition metals its sign was wrong in 3 of 4. Most measurements include the direct force, and laboratories differ severalfold. We found none for Ru, Mo, Rh, Ir, W or a compound.", "host": {"formula": "W5Si3", "structure": "W5Si3 type", "space group": "I4/mcm (140)", "a, b and c in r²SCAN, Å": [9.617, 9.617, 4.944]}, "jump": {"sites": "from the Si site 4a to the Si site 8h", "length, Å": 3.79, "in units of a, b and c": [0.33, -0.17, -0.25], "its path, in r²SCAN": "With its copies this jump leads through the whole crystal. The path bends 0.6 Å off the straight line."}, "result": {"about": "K is the current's work over the whole jump, divided by the jump's length, the charge e and the current density. It's negative where the atom is pushed along the electrons' flow, towards the anode, and K over the metal's resistivity is the wind's part of this jump's effective charge Z*. The field's direct force isn't in it. An element's measured Z* combines all the jumps that carry it through the crystal, and a solute's also has the flow of vacancies around it.", "the wind's coefficient K, in µΩ·cm, for a current along the jump": {"r²SCAN": 94, "PBEsol": 94, "RPBE": 97, "LAK": 91}, "K with the Fermi level 0.05 eV lower and higher, in r²SCAN": [101, 86], "direction": "As calculated, with the current along the jump, the wind pushes it against the electrons' flow in each method, and their range is 6% of their mean. K's real sign may be the opposite, since this method often had the wrong sign against the few, uncertain measurements in transition metals.", "the size of its mean force at 10 MA/cm², in r²SCAN, eV/µm": 0.094, "the highest energy over the start, with no current, eV": {"r²SCAN": 5.04, "PBEsol": 4.94, "RPBE": 4.54}, "rates": {"about": "The common logarithm of (kT/h) exp(−E/kT), per second, for this jump once the vacancy is there, with the highest energy as E. The prefactor is assumed, so it may be a power of ten or two off. In our tests, larger cells changed such barriers by up to 7%, or by up to about 2.5 powers of ten at 105 °C.", "105 °C": {"r²SCAN": -54.3, "PBEsol": -52.9, "RPBE": -47.6}, "400 °C": {"r²SCAN": -24.6, "PBEsol": -23.8, "RPBE": -20.8}}, "the highest energy over the end, for the jump back, eV": {"r²SCAN": 5.79, "PBEsol": 5.71, "RPBE": 5.29}}, "along the path, in r²SCAN": {"the atom's progress along the jump at each image, Å": [0.03, 0.2, 0.41, 0.67, 0.96, 1.28, 1.6, 1.93, 2.26, 2.58, 2.89, 3.17, 3.4, 3.59, 3.77], "energy at each image, eV": [0.0, 0.27, 1.02, 2.19, 3.51, 4.54, 5.01, 4.9, 4.27, 3.26, 2.1, 0.98, 0.08, -0.52, -0.75], "K in each stretch between images, µΩ·cm": [88, 128, 138, 172, 227, 235, 154, 98, 73, 10, -52, -36, -15, -16], "its nearest atoms in r²SCAN, Å": {"at the start": ["1 Si at 2.46", "1 Si at 2.47", "1 W at 2.57", "2 W at 2.58", "3 W at 2.59", "2 W at 2.60"], "at the top": ["1 W at 2.20", "1 W at 2.24", "1 W at 2.39", "1 Si at 2.56"]}, "the whole defect's resistivity, µΩ·cm per at.%": {"by our script, with Ziman's formula, along the jump": {"at the start": 30.5, "at the middle image": 75.4}}}, "series": ["The electrons' wind on the host atoms in conductors for wiring"], "structures, in r²SCAN": {"crystal": {"primitive vectors, Å": [[0.0, 0.0, -4.9441], [4.8084, -4.8084, -2.472], [-4.8084, -4.8084, 2.472]], "atoms, Å": ["Si 0 0 -3.7081", "Si 0 0 -1.236", "Si -1.6153 -6.4236 -2.472", "Si 1.6153 -6.4236 -4.9441", "Si -1.6153 -3.1931 0", "Si 1.6153 -3.1931 -2.472", "W -0.7242 -7.4662 0", "W 0.7242 -2.1505 -4.9441", "W 0 -4.8084 -1.236", "W 0 -4.8084 -3.7081", "W -2.6578 -4.0842 -2.472", "W 2.6578 -5.5325 -2.472", "W -0.7242 -2.1505 -2.472", "W -2.6578 -5.5325 0", "W 2.6578 -4.0842 -4.9441", "W 0.7242 -7.4662 -2.472"], "supercell, in primitive vectors": [[1, -2, 0], [1, 0, 2], [-2, 1, 1]]}, "the jump's two sites, Å": [[0.0, -0.0, -3.7081], [3.1931, -1.6153, -4.9441]], "the atom and its nearest at the start, from its first site": ["Si 0.026 -0.006 -0.006", "Si 0.026 -0.006 -2.467", "Si 0.011 -0.007 2.469", "W 2.174 -0.714 1.224", "W -0.715 -2.147 1.235", "W -0.717 2.141 -1.237", "W 0.724 2.149 1.242", "W -2.135 -0.726 -1.235", "W 0.741 -2.175 -1.236", "W 2.218 0.66 -1.236", "W -2.145 0.725 1.234", "Si 1.629 -3.18 1.162", "Si 1.612 3.167 -1.235", "Si 3.192 1.621 1.242", "Si -1.607 -3.194 -1.237", "Si -1.615 3.191 1.228", "Si -3.188 -1.614 1.231", "Si -3.19 1.618 -1.236"], "the atom and its nearest at the top, from its first site": ["Si 1.345 -1.11 -0.267", "W 0.377 -2.489 -1.679", "W 2.308 -0.515 1.661", "W 2.268 0.845 -1.281", "Si 1.659 -3.135 1.27", "W -0.628 -2.133 1.21", "Si 0.06 -0.039 -2.363", "Si 0.001 0.021 2.401", "W 2.611 -4.031 -1.269", "W 4.109 -2.626 1.233", "W 2.173 -0.717 -3.726", "W 4.763 -0.065 0.001", "W -2.097 -0.749 -1.246", "W 0.74 2.13 1.231", "Si 3.232 1.698 1.164", "Si -1.782 -3.27 -1.055", "W -0.685 2.099 -1.197", "W 0.002 -4.831 -0.008", "Si 1.629 -3.216 -3.793", "W -2.101 0.695 1.173", "W 4.726 -0.078 -2.453"]}, "run_times": ["r²SCAN relaxation of the perfect crystal (16 atoms): 97 s on 8 vCPUs (Intel Xeon).", "r²SCAN relaxations and nudged elastic band in the DFT code, in which at least one calculation stopped for want of memory (127 atoms): 9,734 s on 16 vCPUs (Intel Xeon).", "r²SCAN relaxations and nudged elastic band in the DFT code (127 atoms): 173 s on one H100.", "r²SCAN single points along a jump, with their models in local orbitals, in the DFT code (127 atoms): 6,004 s on 32 vCPUs (AMD EPYC).", "PBEsol stresses of the perfect crystal, for its volume, in the DFT code (16 atoms): 224 s on 8 vCPUs (Intel Xeon).", "PBEsol single points along a jump, with their models in local orbitals, in the DFT code (127 atoms): 5,788 s on 32 vCPUs (Intel Xeon).", "RPBE stresses of the perfect crystal, for its volume, in the DFT code (16 atoms): 224 s on 8 vCPUs (Intel Xeon).", "RPBE single points along a jump, with their models in local orbitals, in the DFT code (127 atoms): 4,507 s on 32 vCPUs (AMD EPYC).", "LAK stresses of the perfect crystal, for its volume, in the DFT code (16 atoms): 201 s on 8 vCPUs (AMD EPYC).", "LAK single points along a jump, with their models in local orbitals, in the DFT code (127 atoms): 10,379 s on 32 vCPUs (Intel Xeon).", "r²SCAN residual resistivity in the DFT code (127 atoms): 905 s on 16 vCPUs (Intel Xeon 6975P-C)."]}